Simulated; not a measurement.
{"formula": "HfTi4Te8", "space_group": "C2", "property": "magnetic ground state among collinear orders", "method": {"name": "r²SCAN+rVV10", "program": "dft", "known_error": "On metals with no moment on V to Ni or in an f shell in our tests, it told rightly whether a magnet has a net moment or is an antiferromagnet in 4 of 7, gave moments to 7 of 18 that have no magnetic order, and made weak magnets' moments several times too large. Its competing phases and elements may have used any of our builds. Put on one zero, their energies agreed within 0.13 meV per atom in nine of ten, but about one magnetic run in fifty ended in another state."}, "notes": ["The moments are spins alone, and a site's is that within a sphere whose radius is about 0.4 of its atom's shortest bond.", "A label such as Ti1 counts that element's sites, in the structure's order.", "The values with spin–orbit coupling rest on a further run, with no atom moved and the spins started along c. All the others leave it out.", "The polarisation is averaged over about 0.1 eV.", "r²SCAN+rVV10 can give a metal moments that are too large, or that the real one lacks, and can choose the wrong order."], "caution": "Some of these results are doubtful; see the notes after them.", "structure": {"cell": {"a": 13.511, "b": 7.827, "c": 8.058, "beta": 124.33}, "sites": [["Hf", "2a", 0, 0, 0], ["Ti", "2b", 0, 0.5135, 0.5], ["Ti", "2b", 0, 0.9552, 0.5], ["Ti", "4c", 0.2413, 0.7147, 0.5015], ["Te", "4c", 0.0035, 0.2316, 0.2695], ["Te", "4c", 0.0086, 0.7247, 0.7718], ["Te", "4c", 0.2465, 0.4642, 0.7499], ["Te", "4c", 0.2494, 0.9704, 0.7449]], "relaxed_in": "r²SCAN+rVV10", "starting_structure": "a calculated one from the Alexandria database"}, "values": {"magnetic_order": "ferromagnetic", "kind_of_order_is_decided_in_this_method": false, "net_moment_μB_per_formula_unit": 3.23, "magnetisation_T": 0.11, "site_moments_μB": {"Ti1": 1.0, "Ti2": 0.65, "Ti3": 0.64, "Te4": -0.07, "Te2": -0.03, "Te3": -0.03}, "spin_polarisation_at_fermi_level_percent": 45, "with_spin_orbit": {"sizes_of_spin_moments_μB": {"Ti": {"from": 0.7, "to": 1.04}}, "net_spin_moment_μB_per_formula_unit": 3.57}, "without_it_on_the_same_k_points": {"sizes_of_spin_moments_μB": {"Ti": {"from": 0.68, "to": 1.03}}, "net_spin_moment_μB_per_formula_unit": 3.48}, "list_of_orders": [{"order": "parallel spins", "energy_meV_per_magnetic_atom": 0}, {"order": "spins opposed in half of the Ti–Ti pairs at 3.90 Å, half at 6.75 Å and half at 7.01 Å", "energy_meV_per_magnetic_atom": 2.0}, {"order": "spins opposed in 2/3 of the Ti–Ti pairs at 3.90 Å, 1/3 at 6.75 Å and 1/3 at 7.01 Å", "energy_meV_per_magnetic_atom": 4.9}, {"order": "spins opposed in none of the Ti–Ti pairs at 3.90 Å, none at 6.75 Å and all at 7.01 Å", "energy_meV_per_magnetic_atom": 6.5}]}, "ground_state": {"method": "r²SCAN+rVV10", "program": "dft", "energy_above_hull_meV_per_atom": 77}, "notes_on_the_results": {"notes": ["By their coarse meshes of k-points, the list's energies can be several meV off.", "The crystal's relaxation began in space group R-3m with 13 atoms in the primitive cell, and didn't keep that symmetry.", "The magnetic order is undecided, since the lowest states are too close to rank with confidence. One of them has opposed spins and no net moment, and the values are for another.", "This is the lowest state found from ten collinear starts. The list's distances and energies, per Ti, are from rougher runs with fewer k-points, on the structure to which parallel spins first relaxed. With the two compared states relaxed and with the full k-points, the best other state (spins opposed in 2/3 of the pairs at 3.90 Å, 1/3 at 6.75 Å and 1/3 at 7.01 Å) lies 3.4 meV per Ti higher. The list leaves out further states, from +9.9 up.", "Parallel spins gain 15.2 meV per Ti by a distortion that changes the crystal's symmetry, to which an opposed order led, and the comparison allows for that."]}}